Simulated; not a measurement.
{"formula": "Ag3Sn", "space_group": "Imm2", "property": "plasma frequency and Fermi velocity", "method": {"name": "r²SCAN", "program": "The DFT code and BoltzTraP2 26.3.1", "known_error": "In our tests on 28 metals, its plasma frequencies missed the measured ones by 13% in the median and were mostly too high, most of all in the magnets Fe and FeSn, at 1.7 and 2.6 times the measured."}, "notes": ["BoltzTraP2 interpolated the bands from 454 irreducible k-points. The sums over the Fermi surface are at 300 K, without spin–orbit coupling. The plasma frequency is Drude's, unscreened. All electrons are taken to have one mean free path λ, which isn't calculated. Correlations that make electrons heavier are left out.", "The remaining notes are on the crystal's structure and ground state.", "r²SCAN puts grey tin, the reference for Sn, about 0.1 eV per atom too far below white tin, the metal (against the real difference in Mehl et al., arXiv:2010.07168). So a metal's formation energy can be about 0.1 eV too high for each Sn atom, as our fit to measured intermetallics also finds, with a wide scatter. That changes its energy above the hull only where elemental Sn is a competing phase."], "caution": "The crystal's structure or ground state is in some doubt; see the notes after the results.", "values": {"plasma_frequency_eV": 7.12, "rms_fermi_velocity_1e5_m_per_s": 11.5, "resistivity_times_mean_free_path_1e-16_ohm_m2": 11.9, "lowest_plasma_frequency_eV": 6.85, "highest_plasma_frequency_eV": 7.35, "resistivity_times_mean_free_path_along_best_axis_1e-16_ohm_m2": 11.0, "resistivity_times_mean_free_path_along_worst_axis_1e-16_ohm_m2": 13.0}, "structure": {"cell": {"a": 3.149, "b": 9.442, "c": 5.113}, "sites": [["Ag", "2a", 0, 0, 0], ["Ag", "4d", 0, 0.2545, 0.3347], ["Sn", "2b", 0, 0.5, 0.9918]], "relaxed_in": "r²SCAN", "starting_structure": "a calculated one from the Alexandria database"}, "ground_state": {"method": "r²SCAN", "program": "dft", "energy_above_hull_meV_per_atom": 61, "magnetic_order": "none"}, "notes_on_the_results": {"notes": ["The plasma frequency is 7.35 eV along c, 7.16 along a and 6.85 along b, with a root mean square of 7.12.", "The resistivity times λ is 11.0 × 10⁻¹⁶ Ω m² along c, 11.9 along a and 13.0 along b, with a harmonic mean of 11.9.", "The remaining notes are on the crystal's structure and ground state.", "Another structure of this formula, one built by analogy in space group Cmcm, lies 43 meV per atom below the crystal.", "Another structure of this formula, a measured one (COD 9011118) in space group Pmmn, lies 41 meV per atom below the crystal."]}, "run_times": {"this_property": ["r²SCAN single point with band energies, 3 runs (4 atoms, 540 k-points): from 14 s (bands at 159 k-points) to 21 s (bands at 454 k-points) on 4 vCPUs (AMD EPYC), summing to 53 s.", "BoltzTraP2, band interpolation and Boltzmann transport, 2 runs (4 atoms, 3 bands): 11 s (159 irreducible k-points) and 12 s (454 irreducible k-points) on 4 vCPUs (Intel Xeon).", "Together these used 5.1 vCPU-minutes."]}}